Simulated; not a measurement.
{"formula": "PbS", "space_group": "Fm-3m", "property": "a dopant's or impurity's charge states, levels and formation energy", "of": {"defect": "interstitial Ru"}, "series": ["Guests between the atoms in PbS (Fm-3m)", "Ru between the atoms in different crystals"], "results": {"r²SCAN+rVV10": {"method": {"name": "r²SCAN+rVV10 supercell at one k-point, searched from several starting structures in PBEsol, corrected for its size, and set against HSE06's band edges, with the energies of the states that are stable or nearly so from a larger supercell of 128 atoms at four k-points", "program": "VASP 6.6.1 for the supercells and the alignment of the band edges, and our DFT code for the host's permittivities, gap in HSE06 and competing phases, with our own scripts for the search, the relaxations and the size correction", "known_error": "As it's run here, against 10 measured levels of interstitials (all in Si or Ge), this method was 0.08 eV off on average, or 7% of the gap (18% at worst), where guessing mid-gap is 27% off. Any that it didn't find in the gap (2) count as at its edge. That passed our mark. As it's run here, against 33 measured levels of 4d and 5d metals on a site (21 in Si or Ge), this method was 0.18 eV off on average, or 14% of the gap (35% at worst), and mostly too high, where guessing mid-gap is 26% off. Any that it didn't find in the gap (5) count as at its edge. That passed our mark. For impurities of all sorts it missed our pass mark in Ge, since it lacked over a fifth of the levels and it often mistook the change from one guest to another: 29 levels were 24% of the gap off on average, and mostly too high. The tests of the method as it's run here weren't blind: the calculation, and our rules for which values count, were refined after results on those cases had been seen, though nothing was fitted to them. Formation energies were checked only for 8 interstitial 3d metals in Si, and were 0.43 eV (16%) from measured ones on average, and mostly too low.", "formation_energies": "They are VASP's, all lowered by 0.06 eV, which is our DFT code's difference from it on single points at a charge of 0, each with its own elements. That is because VASP's PAW files here are lighter."}, "values": {"host_band_gap_in_HSE06_eV": 0.8, "stable_charges": [3, 2, 0], "further_charges_may_be_stable": true, "transition_levels": [{"charges": "+3/+2", "above_valence_band_eV": 0.23, "below_conduction_band_eV": 0.57}, {"charges": "+2/0", "above_valence_band_eV": 0.39, "below_conduction_band_eV": 0.41}], "formation_energy_with_fermi_level_at_valence_band_top_eV": {"+4": 2.29, "+3": 2.07, "+2": 2.3, "+1": 2.76, "0": 3.08}, "formation_energy_with_fermi_level_in_mid_gap_eV": null, "growth_for_these_energies": {"favours_the_defect": "most", "chemical_potentials_from_elements_at_0_K_eV": {"Ru": 0.0}, "in_equilibrium_with": ["elemental Ru"]}, "unpaired_electrons": {"+3": 1, "+2": null, "0": null}}, "bader_charges": {"method": "Bader's partition of r²SCAN+rVV10's density in our DFT code, on VASP's structures and spins, in units of e. They are usually much smaller than formal charges.", "by_the_cell's_charge": {"+3": {"guest": 0.52, "nearest_neighbours": [{"element": "Pb", "count": 2, "mean_charge": 1.02, "in_the_perfect_crystal": 1.06}, {"element": "S", "count": 4, "mean_charge": -0.89, "in_the_perfect_crystal": -1.06}]}, "+2": {"guest": 0.36, "nearest_neighbours": [{"element": "Pb", "count": 2, "mean_charge": 1.01, "in_the_perfect_crystal": 1.06}, {"element": "S", "count": 4, "mean_charge": -0.94, "in_the_perfect_crystal": -1.06}]}, "0": {"guest": 0.17, "nearest_neighbours": [{"element": "Pb", "count": 1, "mean_charge": 0.79, "in_the_perfect_crystal": 1.06}, {"element": "S", "count": 3, "mean_charge": -0.97, "in_the_perfect_crystal": -1.06}]}}}, "second_code": {"method": "Our DFT code repeated the stable states in r²SCAN+rVV10 as single points on VASP's structures and spins, with its own PAW files and its own energies of the elements. It then searched each for a lower electronic state, with the spin free and the atoms held. The structures, the band edges, any change in a larger supercell and any hydrogen-like estimate are taken from the first calculation, so those aren't checked.", "levels_above_valence_band": {"(+3/+2)": {"VASP_eV": 0.23, "dft_eV": 0.24, "difference_as_percent_of_the_gap": 0.7}, "(+2/0)": {"VASP_eV": 0.39, "dft_eV": 0.39, "difference_as_percent_of_the_gap": -0.6}}, "search_by_charge": {"+3": "It found no state more than 0.05 eV lower.", "+2": "It found no state more than 0.05 eV lower.", "0": "It found no state more than 0.05 eV lower."}}, "g0w0": {"method": "Our DFT code ran G₀W₀ from r²SCAN, without spin–orbit coupling, on the host's own cell, with a k-mesh of 4×4×4, and on the defect's closed shells, with the supercell's 54 sites and one k-point. A closed shell's quasiparticle gives the level with the atoms held, and our own code corrects that for the cell's size, taking its charge as a point. VASP's energy of the relaxation that follows is added where an electron leaves, and subtracted where one arrives. A level that takes several electrons at once is the mean of its steps. These levels weren't converged in the cell's size or checked against measurements, and a d or f level can depend strongly on the functional from which G₀W₀ starts.", "host's_gap_eV": 0.97, "levels": {"(+3/+2)": {"r²SCAN+rVV10's_level_as_percent_of_HSE06's_gap": 29, "G₀W₀'s_level_above_its_valence_band_eV": 0.32, "as_percent_of_its_gap": 33, "steps": [{"from_charge": 2, "to_charge": 3, "G₀W₀'s_level_with_the_atoms_held_eV": 0.03, "r²SCAN+rVV10's_relaxation_energy_eV": 0.26, "further_fall_to_the_orientation_as_found_eV": 0.1, "note": "That relaxation is to the final state as relaxed again from its copy nearest the initial structure. The further fall is probably an artefact of this supercell and its k-point. It enters the level as a relaxation does, since the larger supercell's change counts from the orientation as found.", "change_in_a_larger_supercell_eV": -0.07}]}}}}, "HSE06": {"method": {"name": "HSE06 supercell at one k-point, with the atoms relaxed from where r²SCAN+rVV10 left them after a search in PBEsol, and also from where the other hybrid did, and corrected for its size, with r²SCAN+rVV10's changes of energy in a larger supercell of 128 atoms at four k-points", "program": "Our DFT code, after the semilocal runs in VASP 6.6.1, with our own scripts for the search, the relaxations and the size correction", "known_error": "As it's run here, against 9 measured levels of interstitials (all in Si or Ge), this method was 0.13 eV off on average, or 12% of the gap (28% at worst), where guessing mid-gap is 26% off. Any that it didn't find in the gap (2) count as at its edge. That missed our pass mark, since it lacked over a fifth of the levels. It gave no value for 1 more. As it's run here, against 33 measured levels of 4d and 5d metals on a site (21 in Si or Ge), this method was 0.12 eV off on average, or 10% of the gap (32% at worst), and mostly too high, where guessing mid-gap is 26% off. Any that it didn't find in the gap (6) count as at its edge. That passed our mark. For impurities of all sorts it missed our pass mark in Ge, since it lacked over a fifth of the levels and it often mistook the change from one guest to another: 30 levels were 24% of the gap off on average, and mostly too high. The tests of the method as it's run here weren't blind: the calculation, and our rules for which values count, were refined after results on those cases had been seen, though nothing was fitted to them."}, "values": {"host_band_gap_eV": 0.8, "stable_charges": [3, 2, 0], "further_charges_may_be_stable": true, "transition_levels": [{"charges": "+3/+2", "above_valence_band_eV": 0.21, "below_conduction_band_eV": 0.6}, {"charges": "+2/0", "above_valence_band_eV": 0.46, "below_conduction_band_eV": 0.34}]}}, "DD-RSH-CAM": {"method": {"name": "DD-RSH-CAM supercell at one k-point, with the atoms relaxed from where r²SCAN+rVV10 left them after a search in PBEsol, and corrected for its size, with r²SCAN+rVV10's changes of energy in a larger supercell of 128 atoms at four k-points", "program": "Our DFT code, after the semilocal runs in VASP 6.6.1, with our own scripts for the search, the relaxations and the size correction", "known_error": "As it's run here, against 9 measured levels of interstitials (all in Si or Ge), this method was 0.23 eV off on average, or 20% of the gap (54% at worst), and mostly too high, where guessing mid-gap is 26% off. Any that it didn't find in the gap (2) count as at its edge. That missed our pass mark, since it lacked over a fifth of the levels. It gave no value for 1 more. As it's run here, against 31 measured levels of 4d and 5d metals on a site (21 in Si or Ge), this method was 0.17 eV off on average, or 13% of the gap (32% at worst), and mostly too high, where guessing mid-gap is 25% off. Any that it didn't find in the gap (6) count as at its edge. That passed our mark. It gave no value for 2 more. For impurities of all sorts it missed our pass mark in Ge, since it lacked over a fifth of the levels and it often mistook the change from one guest to another: 30 levels were 23% of the gap off on average, and mostly too high. The tests of the method as it's run here weren't blind: the calculation, and our rules for which values count, were refined after results on those cases had been seen, though nothing was fitted to them."}, "values": {"host_band_gap_eV": 0.59, "stable_charges": [3, 2, 1, 0], "further_charges_may_be_stable": true, "transition_levels": [{"charges": "+3/+2", "above_valence_band_eV": 0.07, "below_conduction_band_eV": 0.52}, {"charges": "+2/+1", "above_valence_band_eV": 0.28, "below_conduction_band_eV": 0.31}, {"charges": "+1/0", "above_valence_band_eV": 0.36, "below_conduction_band_eV": 0.22}], "capture_of_a_carrier": {"charge_before": 2, "captures": "electron", "zero_phonon_line_eV": 0.31, "relaxation_energy_eV": null, "mean_phonon_energy_meV": null, "huang_rhys_factor": null, "classical_barrier_to_nonradiative_capture_eV": null, "emission_peak_if_radiative_eV": null, "emission_width_at_300_K_eV": null}}}}, "formation_energy_from_the_elements_in_mid_gap": {"about": "The guest comes from its element at 0 K, and any atom that it replaces returns to its own, so no compound limits their chemical potentials. The Fermi level is in the middle of HSE06's gap, and each method has its own lowest charge there. The elements have r²SCAN's structures and magnetic orders in each method, but for weak moments and moves worth under 0.05 eV, and any change that r²SCAN found in a larger supercell is added in each. Unless it's noted otherwise, the r²SCAN and rev-vdW-DF2 values are VASP's, shifted by our DFT code's difference from it on single points in r²SCAN. The HSE06 value comes from the same code and supercells as its levels, with no dispersion forces. The rev-vdW-DF2 value comes from single points in VASP on r²SCAN's structures and spins, at each charge within 0.5 eV of the lowest in r²SCAN. HSE06's and rev-vdW-DF2's formation energies haven't been checked against measurements. HSE06's value rests on elemental Ru, and a hybrid is poorly suited to a metal with partly filled d bands.", "r²SCAN+rVV10": {"no_value": "It isn't settled in this method."}, "HSE06": {"program": "our DFT code", "charge": 2, "energy_eV": 2.53, "by_charge_with_fermi_level_at_valence_band_top_eV": {"+3": 1.52, "+2": 1.73, "0": 2.65}}, "rev-vdW-DF2": {"no_value": "It isn't settled in this method."}}, "explaining_quantities": {"about": "These are for the first supercell, and the charges that came out stable, except those whose energy is only an estimate. Each functional relaxes from the last one's structure, and stops once it's predicted to gain under 8 meV more (16 in r²SCAN, after its first step), so distances may be a few hundredths of an Å off its own minimum, or still the last one's. One k-point can split bonds that should be equal, by as much as 6% for a soft centre in a narrow gap, and so a splitting of that size doesn't show a real distortion. A guest's move off its site may be false too. Orbitals are Kohn–Sham ones at the supercell's one k-point, which misses the band edges, and count from that functional's own valence-band top with no correction for the cell's charge, so they aren't transition levels. The nearest atoms needn't all be bonded.", "host_band_edges_on_r²SCAN+rVV10's_structure_with_the_mean_potentials_aligned": {"r²SCAN+rVV10": {"valence_band_top_eV": 0.0, "conduction_band_bottom_eV": 0.6}, "HSE06": {"valence_band_top_eV": -0.15, "conduction_band_bottom_eV": 0.66}}, "host_static_permittivity_in_r²SCAN_principal_values": [217.1, 217.1, 217.1], "r²SCAN+rVV10": {"moments_and_shares": "within VASP's atomic spheres", "by_charge": {"+3": {"nearest_atoms_Å": {"S": [2.38, 2.38, 2.42, 2.42], "Pb": [2.71, 2.71]}, "largest_move_of_a_host_atom_Å": 0.47, "the_cell's_moment_μB": 1, "moment_on_the_guest_μB": 0.65, "highest_filled_orbital": {"eV": -0.28, "percent_on_the_guest": 45}, "lowest_empty_orbital": {"eV": 0.3, "percent_on_the_guest": 64}}, "+2": {"is_settled": false, "nearest_atoms_Å": {"S": [2.41, 2.45, 2.5, 2.51], "Pb": [2.69, 2.7, 2.99]}, "largest_move_of_a_host_atom_Å": 0.4, "the_cell's_moment_μB": 0, "highest_filled_orbital": {"eV": -0.12, "percent_on_the_guest": 54}, "lowest_empty_orbital": {"eV": 0.56, "percent_on_the_guest": 46}}, "0": {"is_settled": false, "nearest_atoms_Å": {"S": [2.38, 2.38, 2.38], "Pb": [2.6]}, "largest_move_of_a_host_atom_Å": 0.98, "the_cell's_moment_μB": 2, "moment_on_the_guest_μB": 1.36, "highest_filled_orbital": {"eV": -0.08, "percent_on_the_guest": 47}, "lowest_empty_orbital": {"eV": 0.64, "percent_on_the_guest": 46}}}}, "HSE06": {"moments_and_shares": "Hirshfeld's and Voronoi's, in our DFT code", "by_charge": {"+3": {"nearest_atoms_Å": {"S": [2.38, 2.38, 2.41, 2.41], "Pb": [2.7, 2.7]}, "largest_move_of_a_host_atom_Å": 0.49, "the_cell's_moment_μB": 1, "moment_on_the_guest_μB": 0.68, "highest_filled_orbital": {"eV": -0.47, "percent_on_the_guest": 4}, "lowest_empty_orbital": {"eV": 0.81, "percent_on_the_guest": 44}}, "+2": {"nearest_atoms_Å": {"S": [2.43, 2.44, 2.5, 2.51], "Pb": [2.68, 2.69, 3.01]}, "largest_move_of_a_host_atom_Å": 0.39, "the_cell's_moment_μB": 0, "highest_filled_orbital": {"eV": -0.35, "percent_on_the_guest": 25}, "lowest_empty_orbital": {"eV": 1.02, "percent_on_the_guest": 21}}, "0": {"nearest_atoms_Å": {"S": [2.38, 2.38, 2.38], "Pb": [2.6]}, "largest_move_of_a_host_atom_Å": 0.98, "the_cell's_moment_μB": 2, "moment_on_the_guest_μB": 1.42, "highest_filled_orbital": {"eV": -0.2, "percent_on_the_guest": 23}, "lowest_empty_orbital": {"eV": 1.03, "percent_on_the_guest": 12}}}}, "DD-RSH-CAM": {"moments_and_shares": "Hirshfeld's and Voronoi's, in our DFT code", "by_charge": {"+3": {"nearest_atoms_Å": {"S": [2.37, 2.37, 2.39, 2.4], "Pb": [2.7, 2.7]}, "largest_move_of_a_host_atom_Å": 0.5, "the_cell's_moment_μB": 1, "moment_on_the_guest_μB": 0.75, "highest_filled_orbital": {"eV": -0.52, "percent_on_the_guest": 2}, "lowest_empty_orbital": {"eV": 0.74, "percent_on_the_guest": 26}}, "+2": {"nearest_atoms_Å": {"S": [2.41, 2.41, 2.48, 2.48], "Pb": [2.61, 3.01]}, "largest_move_of_a_host_atom_Å": 0.55, "the_cell's_moment_μB": 2, "moment_on_the_guest_μB": 1.43, "highest_filled_orbital": {"eV": -0.51, "percent_on_the_guest": 4}, "lowest_empty_orbital": {"eV": 0.83, "percent_on_the_guest": 14}}, "+1": {"nearest_atoms_Å": {"S": [2.54, 2.55, 2.56, 2.68], "Pb": [2.77, 2.9, 2.92, 2.92]}, "largest_move_of_a_host_atom_Å": 0.39, "the_cell's_moment_μB": 3, "moment_on_the_guest_μB": 2.06, "highest_filled_orbital": {"eV": -0.25, "percent_on_the_guest": 13}, "lowest_empty_orbital": {"eV": 0.88, "percent_on_the_guest": 5}}, "0": {"nearest_atoms_Å": {"S": [2.4, 2.4, 2.4], "Pb": [2.61]}, "largest_move_of_a_host_atom_Å": 1.01, "the_cell's_moment_μB": 2, "moment_on_the_guest_μB": 1.69, "highest_filled_orbital": {"eV": -0.22, "percent_on_the_guest": 22}, "lowest_empty_orbital": {"eV": 0.88, "percent_on_the_guest": 7}}}}}, "structure": {"host": {"relaxed_in": "r²SCAN+rVV10", "relaxed_by": "our DFT code", "cell": {"a": 5.942}, "sites": [["Pb", "4a", 0, 0, 0], ["S", "4b", 0.5, 0.5, 0.5]], "starting_structure": "a measured one from the Crystallography Open Database"}, "defect_in_r²SCAN+rVV10": {"supercell_vectors_Å": [[8.913, 0.0, -8.913], [0.0, 8.913, -8.913], [8.913, 8.913, 0.0]], "the_16_nearest_atoms_from_the_guest_by_charge_Å": {"+3": [["S", 1.61, -0.7, 1.6], ["S", -1.61, -0.69, -1.61], ["S", -1.21, 1.71, 1.21], ["S", 1.21, 1.71, -1.22], ["Pb", -1.68, -1.32, 1.67], ["Pb", 1.67, -1.31, -1.68], ["Pb", 1.65, 2.19, 1.64], ["Pb", -1.65, 2.18, -1.65], ["Pb", 1.53, -3.95, 1.53], ["Pb", -1.56, -3.95, -1.56], ["S", -1.46, -4.05, 1.47], ["S", 1.47, -4.05, -1.46], ["S", -1.5, -1.02, 4.32], ["S", 4.32, -1.02, -1.5], ["S", -4.32, -1.01, 1.5], ["S", 1.5, -1.01, -4.33]], "+2, not settled": [["S", -0.83, 1.61, 1.59], ["S", -0.76, -1.66, -1.64], ["S", 1.76, 1.15, -1.35], ["S", 1.75, -1.27, 1.27], ["Pb", -1.33, 1.58, -1.72], ["Pb", -1.31, -1.73, 1.61], ["Pb", 2.08, 1.53, 1.51], ["Pb", 2.08, -1.68, -1.62], ["Pb", -4.01, 1.45, 1.44], ["S", -4.05, 1.45, -1.51], ["Pb", -4.0, -1.6, -1.58], ["S", -4.06, -1.54, 1.49], ["S", -1.04, 4.24, -1.53], ["S", -1.04, -1.56, 4.31], ["S", -1.02, 1.43, -4.36], ["S", -1.02, -4.38, 1.46]], "0, not settled": [["S", 0.96, 1.95, 0.97], ["S", 0.87, -1.01, -1.98], ["S", -1.98, -1.0, 0.88], ["Pb", 1.53, -1.46, 1.53], ["Pb", 0.91, 2.03, -2.05], ["Pb", -2.05, 2.03, 0.92], ["Pb", -2.06, -0.91, -2.06], ["S", -2.16, 2.07, -2.14], ["S", 0.87, -4.14, 0.88], ["S", 0.75, -0.96, 4.17], ["S", 4.17, -0.94, 0.76], ["Pb", -1.98, -3.94, 0.95], ["Pb", 0.94, -3.95, -1.97], ["Pb", 3.95, 1.98, 0.93], ["Pb", 3.93, -0.95, -2.02], ["Pb", 0.92, 1.98, 3.96]]}}}, "notes": {"on all the methods": ["Charges from +4 to 0 were calculated, in a supercell of 54 atoms whose images lie 12.6 Å apart. There, at one mean-value k-point, away from Γ, VASP relaxed 84 defect structures with PBEsol, and then, with r²SCAN+rVV10, the best at each charge that the defect held. A relaxation stops, often at its first step in the second functional, once it is predicted to gain under 4 meV more in the first or 8 meV in the second (16 after its first step), and that gain is counted. One that runs out of steps may have up to 50 meV left. The size correction (after Kumagai and Oba) uses a static permittivity of over 200. Of the structures in PBEsol, 60 began from random places, at charges of +4, +3, +2, +1 and 0, and one of these came to no usable end. Where PBEsol left other forms near the best there, the lowest few were relaxed in r²SCAN+rVV10 too. Last, four in PBEsol began from the best structure of a nearby charge. That stage, with its finds carried to nearby charges, lowered the first supercell's own state by 0.29 eV at 0. Since the first supercell's size can decide between close structures, six more of them, at charges of +3, +2 and +1, were relaxed in r²SCAN+rVV10 in a larger one too. No clearly lower state came of that.", "Only its likeliest places and some random ones were calculated, so a lower one may have been missed.", "A guest that takes a host atom's site, and leaves that atom between the others, can count as this defect too, but the search often misses such forms. The values aren't compared with those of the two as separate defects, which may cost less.", "Only the nearest neighbours are listed, so longer bonds may be left out.", "Every value leaves out spin–orbit coupling, which in r²SCAN+rVV10 narrows the host's gap by 0.48 eV (82%).", "The host was relaxed with its symmetry kept. On a coarser k-mesh that both codes took, VASP's gap with the supercell's PAW files differs from our DFT code's in HSE06 by +0.011 eV (+1.4%), and in DD-RSH-CAM by +0.051 eV (+8.7%). The conduction-band bottom is set by our DFT code's gap, so depths below it from VASP's cells would change by as much against VASP's own.", "DD-RSH-CAM's share of exact exchange comes from the electronic permittivity in r²SCAN, and wasn't made self-consistent. Fitted to the screening in the random-phase approximation on r²SCAN's bands, its inverse range is 1.22 Å⁻¹.", "Spin–orbit coupling closes the host's gap in r²SCAN, or nearly does, and may invert its bands, so that gap's change may understate how far the edges move.", "The search can still miss a lower structure. In 91 settled defects of a random sample, twelve further random starting structures at each charge that they held lowered the least energy at some Fermi level by over 0.1 eV in 11, in r²SCAN's first supercell. The median of those falls was 0.4 eV (17% of the gap), and the largest 1.9 eV. Counting unstable charges too, 27 of 424 states fell by over 0.1 eV. This record's values include no such further random structures.", "At a charge of 0, the stage with random starts replaced the search's earlier state, for a gain of under 0.5 eV. That earlier state didn't go on to any larger supercell or hybrid, where it could be the lower. ", "To scale any error here, 0.1 eV is 12% of this crystal's gap in HSE06. The tests and other runs of ours that the methods' notes cite mostly used earlier builds of the programs."], "on r²SCAN+rVV10": ["Aligned by the mean electrostatic potential, HSE06's valence-band top lies 0.15 eV below r²SCAN+rVV10's, and its conduction-band bottom 0.06 eV above r²SCAN+rVV10's, whose gap is 0.60 eV with the supercell's settings. Unless it is said below, a deep level stays put while those edges move, so its depth changes by that edge's shift.", "With r²SCAN+rVV10, VASP also relaxed the states that are stable or nearly so in a larger supercell, of 128 atoms whose images lie 16.8 Å apart, and corrected them likewise. That changed their energies by +0.41 eV at +4, +0.26 eV at +3, +0.19 eV at +2, +0.21 eV at +1 and +0.16 eV at 0. In that cell they and the perfect crystal were last relaxed with four k-points in place of one, which by itself changed their energies by up to 0.03 eV. But at +4 the run with four can't be used, as it didn't finish, moved the far atoms too or brought one of the defect's levels into a band. So the energy there is less sure, and takes that change from the nearest charge that has its own. The results include those changes, while the structures and the relaxation that follows a capture are the first cell's. Any other charge takes the change of the nearest one that was repeated. Counting from the valence-band top, the first cell alone gave (+3/+2) at 0.30 eV; (+2/0) at 0.41 eV. A still larger cell might move the formation energy by up to as much again, either way.", "The level (+2/0) takes more than one electron at once, but there the charge +1 lies 0.06 eV higher, so near that a negative U isn't shown.", "At a charge of +2, it has 4 S at 2.41 to 2.51 Å and 2 Pb at 2.70 Å. At a charge of +3, with one unpaired electron and 72% of the atoms' spin on one Ru, it has 4 S at 2.38 to 2.42 Å and 2 Pb at 2.71 Å. At a charge of 0, with two unpaired electrons and 78% of the atoms' spin on one Ru, it has 3 S at 2.38 Å and 1 Pb at 2.60 Å, and one Pb atom has moved 1.0 Å away from it.", "At a charge of +1 the defect can capture a hole from the valence-band top, which frees 0.45 eV. The atoms then move, by 6.0 amu^½ Å in mass-weighted distance, and give 0.46 eV to phonons, which is more than that, so it gives off no light. Of that relaxation, 0.11 eV is the correction for the cell's size, mostly for the ions' polarisation beyond it. The motion and its forces are only those within the cell. By the forces that set off that motion, the phonons' mean energy is 17 meV, and so the Huang–Rhys factor is 28. The two states' parabolas cross 0.00 eV up, which is the classical barrier to capture without light. Any error in HSE06's gap passes into these energies. This capture is at the level (+2/+1), 0.45 eV above the valence-band top and 0.35 eV below the conduction-band bottom. That isn't among the levels above, since the state at a charge of +1 misses being stable by 0.06 eV where it comes nearest. In that state, with one unpaired electron and 76% of the atoms' spin on one Ru, it has 4 S at 2.33 to 2.61 Å and 2 Pb at 2.68 to 2.83 Å. Stiff modes rule the phonons' mean energy, so the Huang–Rhys factor is a lower bound. This isn't the light of a transition within Ru's own d or f shells, which wasn't calculated. In our tests of an earlier version of this method in GaN, emission peaks were 0.15 to 0.9 eV too low, or 4 to 26% of its gap.", "Where Ru has a partly filled d or f shell, its levels are less sure, since r²SCAN misplaces such a shell. The spin isn't settled, since in the first supercell, with two unpaired electrons the charge of +2 lies only about 0.03 eV higher than with none; and with no unpaired electrons the charge of 0 lies only about 0.03 eV higher than with two. That near the valence-band top, and at so high a charge, (+3/+2) may not lie in the gap at all, given the error of the correction for the cell's size. The search stops at a charge of 0, though the defect may have room for more electrons. So a level may be missing, and the formation energy too high where the Fermi level is high. No sure result came of the search for a distortion that traps an electron at a charge of +2, so a lower state at a charge of +1 may have been missed.", "These numbers aren't settled, and are only for information. In mid-gap the formation energy came out at 3.08 eV.", "The chemical potentials rest on energies at 0 K in r²SCAN+rVV10, by our DFT code, of the elements, the host and any competing phases, each relaxed within its symmetry and searched for lower magnetic states in small cells. Those phases were picked from lists of known and predicted crystals by earlier calculations and learned potentials' estimates, so one may have been missed. Unmeasured cells that seem to be only the host with a little of the guest weren't counted."], "on HSE06": ["Our DFT code then relaxed the perfect cell and eleven of the defect's structures in HSE06, on the same lattice but without dispersion forces. The perfect cell's atoms hardly moved. The valence-band top is the perfect cell's highest level, moved by HSE06's step from its k-point to the true top, and the gap of 0.8 eV is HSE06's by our DFT code.", "At each structure's end our DFT code searched for a lower electronic state, with the net spin free. The atoms were held in that search, so it can miss a state that is lower only once they have moved. For the states that count it found none more than 0.03 eV lower.", "At a charge of +2 the defect was also relaxed from the structure and spin that it has in DD-RSH-CAM, which gave no clearly lower state that it holds tightly. At a charge of +1 the defect was also relaxed from the structure and spin that it has in DD-RSH-CAM, which gave no clearly lower state that it holds tightly.", "With r²SCAN+rVV10, VASP also relaxed the states that are stable or nearly so in a larger supercell, of 128 atoms whose images lie 16.8 Å apart, and corrected them likewise. That changed their energies by +0.41 eV at +4, +0.26 eV at +3, +0.19 eV at +2, +0.21 eV at +1 and +0.16 eV at 0. In that cell they and the perfect crystal were last relaxed with four k-points in place of one, which by itself changed their energies by up to 0.03 eV. But at +4 the run with four can't be used, as it didn't finish, moved the far atoms too or brought one of the defect's levels into a band. So the energy there is less sure, and takes that change from the nearest charge that has its own. HSE06 wasn't run in that cell, and its energies at those charges are given the same changes. Any other charge takes the change of the nearest one that was repeated.", "As the Fermi level rises through the gap, the defect's charge goes from +3 to +2, then 0. (+3/+2) lies 0.21 eV above the valence-band top and 0.60 eV below the conduction-band bottom. (+2/0) lies 0.46 eV above the valence-band top and 0.34 eV below the conduction-band bottom. It takes more than one electron at once, but there the charge +1 lies 0.08 eV higher, so near that a negative U isn't shown. No negative state was found to be stable in the gap.", "Counting from the valence-band top, the study from r²SCAN+rVV10's energies, in the same gap, has (+3/+2) at 0.23 eV; (+2/0) at 0.39 eV.", "At a charge of +2, it has 4 S at 2.43 to 2.51 Å and 2 Pb at 2.68 Å. At a charge of +3, with one unpaired electron and 65% of the atoms' spin on one Ru, it has 4 S at 2.38 to 2.41 Å and 2 Pb at 2.70 Å. At a charge of 0, with two unpaired electrons and 67% of the atoms' spin on one Ru, it has 3 S at 2.38 Å and 1 Pb at 2.60 Å, and one Pb atom has moved 1.0 Å away from it.", "The defect's own relaxation in HSE06 gained 0.04 eV at +4, 0.04 eV at +3, 0.05 eV at +2, 0.07 eV at +1 and 0.02 eV at 0.", "The following capture's numbers are only for information, and aren't settled, since one of its two states isn't counted as stable. At a charge of +1 the defect can capture an electron from the conduction-band bottom, which frees 0.42 eV. The atoms then move, by 14.4 amu^½ Å in mass-weighted distance, and give 0.61 eV to phonons, which is more than that, so it gives off no light. Of that relaxation, 0.10 eV is the correction for the cell's size, mostly for the ions' polarisation beyond it. The motion and its forces are only those within the cell. Any error in HSE06's gap passes into these energies. So this capture's relaxation probably includes a step from one well to another, which one pair of parabolas doesn't describe, and no phonon energy, Huang–Rhys factor, barrier or width is given. The two charges' structures weren't found in matching places and orientations, and copies that are alike in the crystal can differ in energy in this supercell at its one k-point. So the final state was relaxed again from its copy nearest the initial structure, and ended 0.06 eV higher. The forces lead towards that copy, so the relaxation and distance above are to it. This capture is at the level (+1/0), 0.39 eV above the valence-band top and 0.42 eV below the conduction-band bottom. That isn't among the levels above, since the state at a charge of +1 misses being stable by 0.08 eV where it comes nearest. In that state, with one unpaired electron and 66% of the atoms' spin on one Ru, it has 4 S at 2.36 to 2.59 Å and 3 Pb at 2.61 to 2.86 Å.", "Where Ru has a partly filled d or f shell, its levels are less sure, since its starting structures and spins come from semilocal functionals, and a hybrid too can misplace such a shell. That near the valence-band top, and at so high a charge, (+3/+2) may not lie in the gap at all, given the error of the correction for the cell's size. The search stops at a charge of 0, though the defect may have room for more electrons. So a level may be missing where the Fermi level is high. No sure result came of the search for a distortion that traps an electron at a charge of +2, so a lower state at a charge of +1 may have been missed."], "on DD-RSH-CAM": ["Our DFT code then relaxed the perfect cell and nine of the defect's structures in DD-RSH-CAM, on the same lattice but without dispersion forces. The perfect cell's atoms hardly moved. The valence-band top is the perfect cell's highest level, moved by DD-RSH-CAM's step from its k-point to the true top, and the gap of 0.6 eV is DD-RSH-CAM's by our DFT code. DD-RSH-CAM's share of exact exchange falls from 100% at short range to 7% at long range, which is the inverse of the crystal's electronic permittivity, and is half way between at 0.4 Å.", "At each structure's end our DFT code searched for a lower electronic state, with the net spin free. The atoms were held in that search, so it can miss a state that is lower only once they have moved. For the states that count it found none more than 0.03 eV lower.", "With r²SCAN+rVV10, VASP also relaxed the states that are stable or nearly so in a larger supercell, of 128 atoms whose images lie 16.8 Å apart, and corrected them likewise. That changed their energies by +0.41 eV at +4, +0.26 eV at +3, +0.19 eV at +2, +0.21 eV at +1 and +0.16 eV at 0. In that cell they and the perfect crystal were last relaxed with four k-points in place of one, which by itself changed their energies by up to 0.03 eV. But at +4 the run with four can't be used, as it didn't finish, moved the far atoms too or brought one of the defect's levels into a band. So the energy there is less sure, and takes that change from the nearest charge that has its own. DD-RSH-CAM wasn't run in that cell, and its energies at those charges are given the same changes. Any other charge takes the change of the nearest one that was repeated.", "As the Fermi level rises through the gap, the defect's charge goes from +3 to +2, then +1, then 0. (+3/+2) lies 0.07 eV above the valence-band top and 0.52 eV below the conduction-band bottom. (+2/+1) lies 0.28 eV above the valence-band top and 0.31 eV below the conduction-band bottom. (+1/0) lies 0.36 eV above the valence-band top and 0.22 eV below the conduction-band bottom. No negative state was found to be stable in the gap.", "Counting from the valence-band top, the study from r²SCAN+rVV10's energies, in HSE06's gap of 0.8 eV, has (+3/+2) at 0.23 eV; (+2/0) at 0.39 eV. That puts (+3/+2) 0.57 eV and (+2/0) 0.41 eV below HSE06's conduction-band bottom.", "At a charge of +2, with two unpaired electrons and 69% of the atoms' spin on one Ru, it has 4 S at 2.41 to 2.48 Å and 1 Pb at 2.61 Å. At a charge of +3, with one unpaired electron and 69% of the atoms' spin on one Ru, it has 4 S at 2.37 to 2.40 Å and 2 Pb at 2.70 Å. At a charge of +1, with three unpaired electrons and 69% of the atoms' spin on one Ru, it has 4 S at 2.54 to 2.68 Å and 4 Pb at 2.77 to 2.92 Å. At a charge of 0, with two unpaired electrons and 75% of the atoms' spin on one Ru, it has 3 S at 2.40 Å and 1 Pb at 2.61 Å, and one Pb atom has moved 1.0 Å away from it.", "The defect's own relaxation in DD-RSH-CAM gained 0.02 eV at +4, 0.02 eV at +3, 0.03 eV at +2, 0.08 eV at +1 and 0.02 eV at 0.", "At a charge of +2 the defect can capture an electron from the conduction-band bottom, which frees 0.31 eV. The atoms then move, by 5.8 amu^½ Å in mass-weighted distance. Any error in DD-RSH-CAM's gap passes into these energies. With the atoms held, the captured electron's level lies near its band as the supercell's own run has that, which needn't be at the edge from which these energies count. So it may be mixed with that band's states, which would weaken the forces, and the relaxation energy, the phonons' energy, the Huang–Rhys factor, the barrier and any emission aren't settled. This isn't the light of a transition within Ru's own d or f shells, which wasn't calculated. This hybrid's light, as it's calculated here, wasn't checked against measurement. This capture's relaxation rests on one k-point in the first supercell, and has no usable check on more. ", "Where Ru has a partly filled d or f shell, its levels are less sure, since its starting structures and spins come from semilocal functionals, and a hybrid too can misplace such a shell. That near the valence-band top, and at so high a charge, (+3/+2) and (+2/+1) may not lie in the gap at all, given the error of the correction for the cell's size. The search stops at a charge of 0, though the defect may have room for more electrons. So a level may be missing where the Fermi level is high. No sure result came of the search for a distortion that traps an electron at a charge of +2, so a lower state at a charge of +1 may have been missed.", "The charges +2 and +1 are stable by 0.11 eV at most, which is within this method's error, so they may not all be stable."]}, "run_times": ["HSE06 single point, with a search for lower states, in our DFT code, 2 runs (54 to 55 atoms): 403 to 1,302 s each on 8 vCPUs (Intel Xeon).", "HSE06 relaxation, with a search for lower states, in our DFT code, 13 runs (54 to 55 atoms): 96 to 2,058 s each on 8 vCPUs (AMD EPYC, Intel Xeon).", "HSE06 band edges of the host in our DFT code (2 atoms): 17 s on 16 vCPUs (AMD EPYC).", "DD-RSH-CAM single point, with a search for lower states, in our DFT code, 2 runs (54 to 55 atoms): 337 to 456 s each on 8 vCPUs (AMD EPYC, Intel Xeon).", "DD-RSH-CAM relaxation, with a search for lower states, in our DFT code, 11 runs (54 to 55 atoms): 187 to 2,777 s each on 8 vCPUs (AMD EPYC, Intel Xeon).", "DD-RSH-CAM band edges of the host in our DFT code (2 atoms): 12 s on 16 vCPUs (Intel Xeon).", "HSE06 single point of a reference in our DFT code (2 atoms): 35 s on 8 vCPUs (AMD EPYC).", "r²SCAN+rVV10 single point, with a search for lower states, in our DFT code, 4 runs (54 to 55 atoms): 119 to 275 s each on 8 vCPUs (Intel Xeon).", "r²SCAN+rVV10 single point of a reference in our DFT code (2 atoms): 4 s on 8 vCPUs (AMD EPYC).", "G₀W₀ of the host in our DFT code (2 atoms): 8 s on 16 vCPUs (AMD EPYC).", "G₀W₀ of a doped supercell in our DFT code (55 atoms): 144 s on 16 vCPUs (Intel Xeon)."]}